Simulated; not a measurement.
{"material": "amorphous SiO₂/largely crystalline HfO₂ with an oxide layer of 75% Ba and 25% Gd", "family": "dipole layers between amorphous silica and largely crystalline hafnia", "design": {"dopant": "Gd", "codopant": "Ba", "share": 75}, "added_cations_1e14_per_cm2": {"Ba": 5.44, "Gd": 1.81}, "method": "Learned potentials made this structure. NEP89 quenched the two films, and PET-MAD relaxed them, and then, with every mass set to 25 u, melted the middle of the stack at 5000 K, held it at 3200 K for 4.5 ps, cooled it to 1400 K in 9 ps and then to 100 K, and relaxed it. r²SCAN in VASP at 420 eV (PAW, Γ point, dipole correction) then relaxed it for up to 12 steps, towards 0.12 eV/Å. Atoms tagged 0 stayed where the potentials put them, and those tagged 2 moved as one body. A threshold shift is the vacuum step of a blank, which is the same stack with a layer of HfO₂, less this stack's. The learned potential is poor for open 4f shells, so it melted Y in place of Gd, and only the DFT relaxation tells the two apart. There Gd is trivalent, with its 4f electrons held in the core, so their levels are left out of the gap. Our DFT code has no PAW file of Eu, Gd or Yb with 4f in the core, so VASP calculated these cells. The undoped ones are our DFT code's.", "check_against_measurements": "This method missed its check: for six elements, differences between mean shifts were 0.32 V off, where 0.25 was allowed and predicting no change gives 0.44. That supports a large change's direction, and not its size. The other quantities are unchecked. No measured shift was compared for Ba. Measured with Gd alone, in other stacks: about −0.35 V from a cap of unknown dose, though +0.11 V without the gate's silicon overlayer (Caraveo-Frescas et al., Applied Physics Letters, 2012).", "limits": "There is no silicon channel, gate metal or fixed charge, and the layer was put at the interface by hand. The potentials have no explicit long-range electrostatics. PET-MAD's energies favour large dipoles more than r²SCAN's do, so it probably exaggerates differences between layers. The slab's free faces can set its gap. The melt's height is fixed by an assumed volume for each oxide, which the added thickness mostly repeats.", "note": "This is one small glass. Its step scatters from glass to glass by 0.6 to 1.2 V, depending on the layer, so only the mean of many is a prediction. A state's shares are of its weight inside VASP's PAW spheres, and another division would give other shares.", "zero_of_the_shifts": "The blank only adds HfO₂ to HfO₂, which should shift nothing, yet its vacuum step lies 0.26 ± 0.05 V from that of the stack with no layer, for an unknown cause. So the zero of these shifts is unsure by about that much, and those from the blank were mostly more negative than the measured ones.", "threshold_shift_of_all_cells_V": {"mean": -1.005, "standard_error": 0.079, "cells": 126, "mean_from_the_stack_with_no_layer": -0.74}, "r2SCAN": {"vacuum_step_hafnia_less_silica_eV": -0.636, "slab_gap_eV": 4.247, "highest_filled_state_shares": {"Si": 0.0, "O": 0.94, "Hf": 0.06, "Ba": 0.0, "Gd": 0.0}, "lowest_empty_state_shares": {"Si": 0.01, "O": 0.24, "Hf": 0.68, "Ba": 0.03, "Gd": 0.04}, "threshold_shift_V": -1.506, "largest_force_left_eV_per_angstrom": 0.087, "dopants": {"Ba": {"effective_coordination_number": 5.69, "oxygen_bond_angstrom": 2.715, "share_of_its_oxygens_on_Si": 0.38, "share_of_its_oxygens_on_Hf": 0.66}, "Gd": {"effective_coordination_number": 5.97, "oxygen_bond_angstrom": 2.344, "share_of_its_oxygens_on_Si": 0.31, "share_of_its_oxygens_on_Hf": 0.77}}, "Si_O_Si_bridges": 43, "oxygens_on_one_Si": 10, "O_O_bonds": 0}, "structure_from_the_learned_potentials": {"cell_angstrom": [10.5, 10.5, 30.0], "elements": "Si Si O O O Si O Si Si O O Si O O Si O O O O O O Si O O Si Si Si Si O O O Si O O O O Si O Si O O O O O Si O O O Si O O Si O Si O O Si O O O Si O Si O O O O O Si O Si O Hf O Hf O O O O O O O O O Hf Hf Hf Hf O O O O O O O Hf Hf Hf O O O O O Hf Hf O O O O Hf O Hf O O O Hf O Hf Hf O Hf O O Hf O O O O Hf Hf Hf O Hf O O O O O Hf O Hf O O O Ba Gd O O O Ba Ba O O Ba Ba Gd O O Ba O O", "tags": "11010011101110000100101101000010011000100000001101111100010111110011101111111111112121212122211211222122222122221212212212121221212111212111122211111111111111111", "positions_angstrom": [[9.051, 9.601, 10.557], [5.679, 7.521, 9.771], [6.332, 1.3, 5.451], [3.682, 4.454, 11.707], [5.314, 8.679, 8.658], [4.929, 1.329, 6.304], [3.972, 1.347, 12.708], [7.772, 4.16, 10.878], [7.957, 1.179, 12.136], [9.841, 3.925, 7.178], [6.244, 4.633, 11.224], [3.9, 2.534, 13.895], [1.13, 3.745, 11.607], [1.359, 10.039, 5.697], [8.41, 9.022, 7.645], [3.289, 8.158, 5.878], [5.456, 6.79, 6.674], [0.136, 9.347, 10.719], [3.045, 9.826, 7.89], [9.927, 9.384, 7.216], [4.439, 6.603, 10.229], [8.284, 3.799, 7.639], [2.71, 1.901, 10.394], [4.222, 2.016, 15.431], [10.483, 0.13, 6.342], [0.869, 10.223, 11.922], [7.74, 1.018, 6.225], [6.879, 6.454, 7.368], [4.402, 2.863, 6.384], [0.426, 1.409, 7.213], [7.774, 2.724, 11.746], [3.821, 6.833, 6.657], [3.861, 0.31, 5.614], [8.032, 6.727, 15.288], [6.659, 8.473, 13.762], [8.003, 7.577, 7.04], [0.567, 2.962, 7.604], [3.082, 6.84, 8.135], [1.211, 2.471, 10.616], [7.867, 2.301, 7.212], [8.279, 9.181, 9.237], [9.19, 0.723, 5.471], [6.716, 6.516, 8.988], [3.444, 5.372, 6.03], [4.472, 10.071, 8.664], [1.948, 3.514, 7.03], [5.206, 3.49, 13.526], [4.452, 0.055, 10.222], [2.856, 9.693, 6.26], [0.429, 9.662, 13.348], [8.85, 5.06, 11.644], [3.387, 5.792, 9.301], [6.009, 8.272, 11.174], [7.084, 8.028, 15.295], [8.104, 3.951, 9.231], [0.556, 2.949, 9.222], [3.469, 4.04, 6.98], [0.55, 1.313, 11.588], [7.447, 10.14, 7.007], [8.406, 8.749, 11.813], [5.133, 4.748, 12.436], [2.47, 10.026, 11.717], [2.167, 5.013, 11.692], [1.688, 6.059, 12.799], [3.98, 4.497, 8.485], [5.157, 0.792, 7.838], [2.044, 5.6, 10.158], [5.109, 6.127, 13.206], [3.47, 0.768, 11.288], [7.414, 4.981, 6.944], [6.862, 9.057, 12.28], [8.678, 0.631, 10.776], [7.61, 6.938, 20.333], [9.278, 4.248, 18.473], [7.9, 3.833, 20.092], [5.143, 4.857, 16.773], [9.372, 0.475, 17.789], [5.725, 7.925, 16.161], [4.226, 6.116, 19.277], [8.645, 4.051, 16.008], [6.472, 5.228, 20.311], [8.012, 9.244, 15.912], [2.405, 9.567, 24.541], [5.919, 8.02, 20.804], [2.402, 2.882, 23.015], [9.358, 2.516, 17.251], [5.902, 8.131, 23.021], [4.633, 6.63, 17.291], [4.153, 6.728, 22.535], [4.181, 10.336, 19.883], [9.404, 9.563, 24.546], [7.652, 9.25, 22.728], [2.402, 1.506, 24.488], [9.262, 8.125, 20.903], [0.141, 1.981, 15.783], [4.155, 0.217, 24.113], [1.471, 7.761, 17.239], [8.841, 5.786, 16.973], [2.403, 6.757, 24.49], [0.653, 9.25, 22.725], [0.656, 6.729, 22.534], [7.174, 10.43, 19.456], [0.653, 4.0, 22.722], [5.903, 2.883, 23.015], [7.654, 0.216, 24.114], [2.401, 4.315, 24.542], [7.651, 6.73, 22.535], [5.541, 0.785, 17.586], [4.152, 1.479, 22.531], [7.653, 5.466, 24.114], [0.655, 1.478, 22.53], [9.403, 2.882, 23.015], [9.278, 5.56, 20.558], [5.904, 4.311, 24.544], [5.934, 2.852, 20.876], [4.153, 5.466, 24.116], [7.654, 1.478, 22.531], [4.029, 8.338, 20.079], [0.654, 5.466, 24.113], [9.404, 6.753, 24.488], [0.627, 3.844, 19.919], [4.153, 4.001, 22.727], [2.276, 7.974, 20.916], [9.403, 8.132, 23.019], [9.507, 2.838, 20.854], [4.156, 9.253, 22.724], [9.403, 1.502, 24.484], [1.223, 5.606, 19.216], [2.404, 8.133, 23.018], [5.623, 1.184, 19.612], [0.654, 0.217, 24.111], [2.496, 3.586, 20.761], [4.396, 4.27, 20.209], [7.355, 2.573, 18.61], [5.902, 9.56, 24.549], [1.21, 9.34, 16.165], [9.404, 4.313, 24.542], [4.442, 2.914, 18.769], [7.454, 0.014, 17.428], [7.751, 6.854, 18.323], [0.458, 7.026, 20.38], [5.904, 1.501, 24.482], [7.654, 4.001, 22.725], [5.9, 6.752, 24.49], [9.688, 0.15, 20.361], [9.945, 0.006, 15.207], [0.795, 2.59, 18.429], [8.833, 1.035, 13.472], [3.399, 8.34, 18.152], [3.512, 7.776, 13.708], [2.273, 4.1, 16.344], [6.651, 0.163, 12.279], [0.155, 6.372, 16.529], [9.987, 3.319, 13.623], [2.824, 0.597, 17.502], [5.932, 2.838, 16.629], [7.742, 1.554, 16.186], [2.464, 3.24, 13.998], [9.772, 6.9, 13.027], [2.96, 6.619, 16.24], [0.5, 8.316, 18.871]]}, "structure_after_r2SCAN": {"cell_angstrom": [10.5, 10.5, 30.0], "elements": "Si Si O O O Si O Si Si O O Si O O Si O O O O O O Si O O Si Si Si Si O O O Si O O O O Si O Si O O O O O Si O O O Si O O Si O Si O O Si O O O Si O Si O O O O O Si O Si O Hf O Hf O O O O O O O O O Hf Hf Hf Hf O O O O O O O Hf Hf Hf O O O O O Hf Hf O O O O Hf O Hf O O O Hf O Hf Hf O Hf O O Hf O O O O Hf Hf Hf O Hf O O O O O Hf O Hf O O O Ba Gd O O O Ba Ba O O Ba Ba Gd O O Ba O O", "tags": "11010011101110000100101101000010011000100000001101111100010111110011101111111111112121212122211211222122222122221212212212121221212111212111122211111111111111111", "positions_angstrom": [[9.097, 9.631, 10.508], [5.689, 7.529, 9.764], [6.332, 1.3, 5.451], [3.775, 4.462, 11.678], [5.314, 8.679, 8.658], [4.929, 1.329, 6.304], [4.043, 1.337, 12.615], [7.827, 4.206, 10.855], [8.031, 1.212, 12.036], [9.841, 3.925, 7.178], [6.306, 4.674, 11.209], [3.982, 2.514, 13.788], [1.212, 3.704, 11.594], [1.359, 10.039, 5.697], [8.41, 9.022, 7.645], [3.289, 8.158, 5.878], [5.456, 6.79, 6.674], [0.18, 9.35, 10.584], [3.045, 9.826, 7.89], [9.927, 9.384, 7.216], [4.442, 6.626, 10.23], [8.284, 3.799, 7.639], [2.759, 1.895, 10.301], [4.288, 1.94, 15.29], [10.483, 0.13, 6.342], [0.936, 10.182, 11.798], [7.74, 1.018, 6.225], [6.879, 6.454, 7.368], [4.402, 2.863, 6.384], [0.426, 1.409, 7.213], [7.849, 2.768, 11.705], [3.821, 6.833, 6.657], [3.861, 0.31, 5.614], [8.044, 6.654, 15.046], [6.633, 8.526, 13.683], [8.003, 7.577, 7.04], [0.567, 2.962, 7.604], [3.082, 6.84, 8.135], [1.263, 2.455, 10.58], [7.867, 2.301, 7.212], [8.279, 9.181, 9.237], [9.19, 0.723, 5.471], [6.716, 6.516, 8.988], [3.444, 5.372, 6.03], [4.472, 10.071, 8.664], [1.948, 3.514, 7.03], [5.326, 3.45, 13.472], [4.535, 0.062, 10.201], [2.856, 9.693, 6.26], [0.497, 9.566, 13.194], [8.921, 5.117, 11.583], [3.397, 5.796, 9.307], [6.052, 8.29, 11.143], [7.165, 7.997, 15.144], [8.104, 3.951, 9.231], [0.556, 2.949, 9.222], [3.469, 4.04, 6.98], [0.624, 1.274, 11.522], [7.447, 10.14, 7.007], [8.464, 8.809, 11.789], [5.217, 4.754, 12.431], [2.538, 10.008, 11.607], [2.24, 4.97, 11.705], [1.772, 6.038, 12.792], [3.98, 4.497, 8.485], [5.157, 0.792, 7.838], [2.074, 5.578, 10.176], [5.195, 6.108, 13.238], [3.518, 0.776, 11.214], [7.414, 4.981, 6.944], [6.907, 9.108, 12.219], [8.74, 0.676, 10.663], [7.763, 6.938, 20.02], [9.398, 4.265, 18.184], [8.02, 3.828, 19.801], [5.348, 4.866, 16.561], [9.528, 0.44, 17.527], [5.863, 7.966, 16.098], [4.332, 6.09, 19.008], [8.549, 3.977, 15.821], [6.629, 5.242, 19.938], [8.193, 9.153, 15.697], [2.55, 9.562, 24.174], [6.077, 8.006, 20.45], [2.548, 2.878, 22.649], [9.452, 2.488, 17.048], [6.047, 8.127, 22.654], [4.719, 6.592, 17.046], [4.298, 6.724, 22.168], [4.362, 10.296, 19.544], [9.55, 9.558, 24.179], [7.798, 9.246, 22.362], [2.547, 1.502, 24.121], [9.413, 8.12, 20.558], [0.254, 2.052, 15.584], [4.3, 0.213, 23.746], [1.572, 7.666, 16.936], [8.914, 5.741, 16.705], [2.548, 6.752, 24.124], [0.798, 9.245, 22.359], [0.801, 6.725, 22.168], [7.336, 10.439, 19.197], [0.798, 3.996, 22.356], [6.048, 2.879, 22.649], [7.799, 0.211, 23.747], [2.546, 4.31, 24.175], [7.797, 6.726, 22.168], [5.74, 0.762, 17.301], [4.297, 1.474, 22.165], [7.799, 5.462, 23.748], [0.801, 1.474, 22.163], [9.549, 2.878, 22.648], [9.443, 5.542, 20.251], [6.05, 4.307, 24.178], [6.083, 2.868, 20.542], [4.298, 5.462, 23.75], [7.8, 1.474, 22.164], [4.171, 8.311, 19.775], [0.799, 5.461, 23.746], [9.549, 6.749, 24.122], [0.721, 3.892, 19.658], [4.299, 3.996, 22.361], [2.402, 7.994, 20.57], [9.549, 8.128, 22.653], [9.627, 2.836, 20.532], [4.302, 9.248, 22.357], [9.548, 1.498, 24.117], [1.338, 5.621, 18.851], [2.55, 8.128, 22.652], [5.78, 1.179, 19.295], [0.799, 0.213, 23.745], [2.623, 3.626, 20.429], [4.539, 4.247, 19.896], [7.514, 2.546, 18.328], [6.048, 9.556, 24.183], [1.406, 9.247, 15.862], [9.549, 4.308, 24.176], [4.566, 2.883, 18.476], [7.603, -0.057, 17.189], [7.958, 6.894, 18.029], [0.601, 7.041, 20.033], [6.05, 1.496, 24.116], [7.799, 3.996, 22.359], [6.046, 6.747, 24.124], [9.912, 0.148, 20.045], [10.072, 0.017, 15.061], [0.869, 2.582, 18.227], [8.949, 1.036, 13.329], [3.49, 8.289, 17.871], [3.561, 7.81, 13.55], [2.378, 4.001, 16.238], [6.712, 0.217, 12.188], [0.205, 6.327, 16.162], [9.955, 3.396, 13.528], [3.037, 0.47, 17.235], [6.148, 2.84, 16.269], [7.949, 1.436, 15.918], [2.584, 3.277, 13.868], [9.902, 6.964, 12.991], [3.057, 6.529, 15.995], [0.632, 8.325, 18.538]]}, "run_times": ["melt and quench of 2 cells with the learned potential PET-MAD, 64 runs (161 atoms): 1,948 to 7,378 s each on 4 vCPUs (AMD EPYC, Intel Xeon).", "r²SCAN relaxation in VASP, 126 runs (161 atoms): 1,208 to 7,001 s each on 16 vCPUs (AMD EPYC, Intel Xeon).", "HSE06 single point in VASP, 4 runs (161 atoms): 1,937 to 2,268 s each on 16 vCPUs (AMD EPYC)."]}